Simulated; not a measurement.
{"material": "I4₁md NbAs(001) on Ccce AuSn₄(001)", "family": "joints between two conductors", "design": {"substrate": "AuSn4", "film": "NbAs", "fit": 1}, "method": "One abrupt interface between two stoichiometric slabs in vacuum, at 0 K, with the film strained to the substrate. Indices are on the axes of each space group's standard setting. Each crystal was relaxed beforehand in r²SCAN+rVV10 in VASP. The learned potential PET-MAD ranked its faces and endings, and with D3 chose the arrangement, and but for magnetic metals and some other magnets set the film's thinning and inner displacements and each slab's far face, which DFT holds as they are. On earlier builds of our DFT code (PAW, 480 eV, dipole correction), r²SCAN+rVV10 first relaxed up to 6 Å on each side of the interface, and the same atoms of each slab alone, for up to three pairs of endings. The reported pair is the one that then had the highest work of separation less the cost of its two cuts, which is the potential's less what the bare slabs gain in DFT. The (001) of NbAs is cut with its metal outermost. Wherever its bare slab's outer plane isn't yet wholly of As, the method starts that slab again with its outer bilayer slid and turned over, so that each Nb lies over an atom of As in the next bilayer, and each As over one of Nb. The film is then joined to the substrate again. PET-MAD, with D3, tries 48 placings of the two relaxed slabs as rigid bodies, and r²SCAN+rVV10 relaxes the best. That cell ends 0.21 J/m² above the first, so the first is reported. In the reported joined cell, NbAs's outer plane is still wholly of Nb. The other bare slab is the search's own, and may not be its lowest.", "check_against_measurements": {"summary": "The works were compared with published values for 30 pairs. The 6 pairs of solid elements, whose values rest on estimated surface energies, were 0.27 J/m² off (root mean square), but the 24 of a metal on a carbide, nitride or boride, mostly measured as liquid drops and then raised by 28% (the median by which the solid metals' calculated surface energies exceed their liquids' measured surface tensions), were 1.3 J/m² too high on average, and their differences hardly beat predicting none (1.15 against 1.26 J/m²). The work functions of 41 faces, nearly all of elements, were 0.31 eV off, and 0.11 eV too low on average. Works between other compounds, and the distance, are unchecked. About a fifth of the library was added after this comparison: most of its magnets, ordered alloys and semimetals, every crystal of over 24 atoms, and those with Pr, Nd or a noble gas.", "properties": {"work of separation": {"bar": "missed, with an error in a change of 1.18 J/m², against a bar of 0.45 and 1.44 for predicting no change", "least_change_taken_as_resolved": "1.45 J/m²"}, "contact potential": {"bar": "missed, with an error in a change of 0.41 eV, against a bar of 0.30 and 0.82 for predicting no change", "least_change_taken_as_resolved": "0.45 eV"}}}, "warnings": ["Nothing tests how far the two crystals would react in time, or whether this interface could be grown. Other faces, endings or oxygen contents can give very different values."], "caution": "Some of these results are doubtful; see the notes after them.", "substrate": {"formula": "AuSn4", "space_group": "Ccce", "lattice_lengths_A": [6.533, 11.803, 6.516], "face": "(001)", "cells_in_the_ending": 1, "outer_planes_before_relaxing": "Sn₂, Au at 1.1 Å, Sn₂ at 2.2 Å", "on_the_relaxed_bare_face": "each element's outermost atom lies at a depth of 0.0 Å for Sn and 1.3 Å for Au", "bare_work_function_eV": 4.37}, "film": {"formula": "NbAs", "space_group": "I4_1md", "lattice_lengths_A": [3.454, 3.454, 11.718], "face": "(001)", "cells_in_the_ending": 1, "outer_planes_before_relaxing": "Nb, As at 1.0 Å, Nb at 2.9 Å", "on_the_relaxed_bare_face": "each element's outermost atom lies at a depth of 0.0 Å for As and 1.1 Å for Nb", "note": "The lattice lengths are the unstrained crystal's, and the bare levels the strained film's.", "bare_work_function_eV": 4.46}, "fit": "10 cells of NbAs(001) on 3 of AuSn₄(001), with [100] along [1-10], in 115.7 Å² and 140 atoms; the film is strained by +0.5% and −3.5% in the plane and +1.8% along its normal", "values": {"work_of_separation_J_per_m2": 1.05, "shortest_distance_across_A": 2.79, "contact_potential_eV": 0.08}, "standard_errors": {}, "definitions": {"work_of_separation_J_per_m2": "The energy to part the interface into two relaxed slabs, with the film still strained.", "shortest_distance_across_A": "The shortest distance between an atom of the substrate and one of the film.", "contact_potential_eV": "The film's work function less the substrate's, on the bare faces that join."}, "search": ["the learned potential PET-MAD, with D3's dispersion, relaxed 32 placings, and has a work of separation of 3.02 J/m² for this one, against its own bare slabs", "AuSn₄ ends, before relaxing and in one cell of its face, in Sn₂, Au at 1.1 Å, Sn₂ at 2.2 Å", "NbAs ends, before relaxing and in one cell of its face, in Nb, As at 1.0 Å, Nb at 2.9 Å"], "other_endings": [], "bonding": "shortest distance across 2.79 Å (Nb–Sn, the film's atom first); contacts within 1.17 times their covalent radii and 0.7 Å of both atoms' shortest: Nb–Sn 21.6 per nm² at 2.79–3.44 Å, As–Sn 1.7 per nm² at 2.90–2.96 Å, Nb–Au 5.2 per nm² at 2.92–3.08 Å", "structure": {"cell_A": [[-3.266, 5.901, 0.0], [-16.331, -5.901, 0.0], [0.0, 0.0, 38.4]], "symbols": "Sn Sn Au Sn Sn Sn Sn Au Sn Sn Sn Sn Au Sn Sn Sn Sn Au Sn Sn Sn Sn Au Sn Sn Sn Sn Au Sn Sn Sn Sn Au Sn Sn Sn Sn Au Sn Sn Sn Sn Au Sn Sn Sn Sn Au Sn Sn Sn Sn Au Sn Sn Sn Sn Au Sn Sn As Nb As Nb As Nb As Nb As Nb As Nb As Nb As Nb As Nb As Nb As Nb As Nb As Nb As Nb As Nb As Nb As Nb As Nb As Nb As Nb As Nb As Nb As Nb As Nb As Nb As Nb As Nb As Nb As Nb As Nb As Nb As Nb As Nb As Nb As Nb As Nb As Nb As Nb As Nb As Nb", "substrate_atoms": 60, "positions_from_the_learned_potential_A": [[-7.78, 1.39, 7.51], [-5.27, -1.39, 7.52], [-9.79, 0.01, 8.73], [-12.04, 1.56, 9.42], [-4.28, 4.35, 9.42], [-8.62, 1.58, 10.69], [-4.44, -1.57, 10.68], [-13.07, 0.0, 11.71], [-10.87, 1.55, 12.77], [-5.46, 4.36, 12.77], [-7.6, 1.55, 13.87], [-5.46, -1.55, 13.87], [-9.81, 0.02, 14.8], [-11.72, 1.6, 15.95], [-4.34, 4.64, 16.08], [-8.66, 2.22, 18.68], [-4.8, -1.23, 16.92], [-13.69, -0.28, 18.48], [-11.66, 1.5, 18.85], [-6.2, 4.46, 19.17], [-1.25, 1.39, 7.51], [-18.33, -1.39, 7.52], [-3.26, 0.01, 8.73], [-5.51, 1.56, 9.42], [-14.08, -1.55, 9.42], [-2.09, 1.58, 10.69], [-17.5, -1.57, 10.68], [-6.53, 0.0, 11.71], [-4.33, 1.55, 12.77], [-15.26, -1.55, 12.77], [-1.07, 1.55, 13.87], [-18.53, -1.55, 13.87], [-3.26, 0.07, 14.89], [-5.27, 1.81, 16.01], [-14.15, -1.58, 16.06], [-16.98, -4.65, 18.84], [-17.35, -2.57, 16.55], [-6.01, 0.78, 18.54], [-3.6, 2.16, 18.71], [-16.08, -1.45, 18.93], [-14.31, 1.39, 7.51], [-11.8, -1.39, 7.52], [-16.33, 0.01, 8.73], [-15.31, -4.35, 9.42], [-7.55, -1.55, 9.42], [-15.16, 1.58, 10.69], [-10.97, -1.57, 10.68], [-16.33, -5.9, 11.71], [-14.13, -4.36, 12.77], [-8.73, -1.55, 12.77], [-14.13, 1.55, 13.87], [-12.0, -1.55, 13.87], [-16.27, -0.08, 14.87], [-14.87, -4.58, 16.34], [-7.86, -1.44, 15.99], [-11.54, -4.16, 16.9], [-11.11, -1.84, 18.82], [-2.69, 4.78, 18.43], [-13.75, -3.99, 19.14], [-8.05, -0.99, 18.87], [-14.4, -2.41, 30.89], [-12.11, -3.0, 29.93], [-12.93, -1.52, 27.92], [-13.58, -3.88, 26.92], [-12.1, -2.99, 24.97], [-14.39, -2.39, 23.98], [-15.24, -0.88, 22.0], [-15.81, -3.3, 21.13], [-16.03, 0.54, 30.89], [-13.75, -0.04, 29.93], [-14.56, 1.43, 27.92], [-15.22, -0.93, 26.92], [-13.73, -0.04, 24.97], [-16.02, 0.54, 24.0], [-13.51, -3.89, 22.07], [-17.55, -0.3, 21.04], [-2.64, 4.68, 30.89], [-16.68, -1.82, 29.93], [-17.5, -0.34, 27.92], [-1.82, 3.2, 26.92], [-16.68, -1.82, 24.97], [-2.64, 4.67, 23.99], [-0.22, 0.25, 22.05], [-4.11, 3.83, 21.04], [-1.01, 1.72, 30.89], [-15.05, -4.77, 29.93], [-15.87, -3.29, 27.92], [-0.19, 0.25, 26.92], [-15.05, -4.76, 24.97], [-1.01, 1.73, 23.99], [-1.82, 3.2, 21.99], [-2.49, 0.81, 21.06], [-5.58, 2.91, 30.89], [-3.29, 2.32, 29.93], [-4.11, 3.79, 27.92], [-4.76, 1.43, 26.92], [-3.3, 2.32, 24.97], [-5.58, 2.89, 23.98], [-6.43, 4.37, 22.06], [-7.02, 2.05, 20.98], [-3.95, -0.05, 30.89], [-4.93, 5.27, 29.93], [-2.48, 0.84, 27.92], [-6.4, 4.38, 26.92], [-4.93, 5.26, 24.97], [-3.96, -0.04, 23.98], [-4.76, 1.42, 21.98], [-5.41, -0.94, 20.9], [-8.52, 1.13, 30.89], [-6.23, 0.55, 29.93], [-7.05, 2.02, 27.92], [-7.7, -0.34, 26.92], [-6.24, 0.54, 24.97], [-8.52, 1.15, 23.95], [-9.33, 2.6, 21.95], [-9.97, 0.22, 20.92], [-6.89, -1.82, 30.89], [-7.87, 3.5, 29.93], [-5.42, -0.93, 27.92], [-9.34, 2.61, 26.92], [-7.87, 3.5, 24.96], [-6.88, -1.82, 23.94], [-7.68, -0.3, 21.98], [-8.37, -2.69, 21.07], [-11.46, -0.64, 30.89], [-9.17, -1.22, 29.93], [-9.99, 0.25, 27.92], [-10.64, -2.11, 26.92], [-9.17, -1.23, 24.95], [-11.46, -0.64, 23.95], [-12.28, 0.8, 21.96], [-12.97, -1.56, 20.98], [-13.09, 2.32, 30.89], [-10.81, 1.73, 29.93], [-8.36, -2.7, 27.92], [-12.28, 0.84, 26.92], [-10.81, 1.72, 24.95], [-13.09, 2.31, 23.94], [-10.67, -2.12, 21.98], [-14.55, 1.44, 20.86]], "relaxed_positions_A": [[-7.78, 1.39, 7.51], [-5.27, -1.39, 7.52], [-9.79, 0.01, 8.73], [-12.04, 1.56, 9.42], [-4.28, 4.35, 9.42], [-8.62, 1.58, 10.69], [-4.44, -1.57, 10.68], [-13.07, 0.0, 11.71], [-10.87, 1.55, 12.77], [-5.46, 4.36, 12.77], [-7.6, 1.55, 13.87], [-5.46, -1.55, 13.87], [-9.81, 0.01, 14.81], [-11.76, 1.56, 15.96], [-4.33, 4.64, 16.11], [-8.62, 2.0, 18.61], [-4.72, -1.26, 16.89], [-13.75, -0.31, 18.52], [-11.76, 1.5, 18.89], [-6.23, 4.4, 19.2], [-1.25, 1.39, 7.51], [-18.33, -1.39, 7.52], [-3.26, 0.01, 8.73], [-5.51, 1.56, 9.42], [-14.08, -1.55, 9.42], [-2.09, 1.58, 10.69], [-17.5, -1.57, 10.68], [-6.53, 0.0, 11.71], [-4.33, 1.55, 12.77], [-15.26, -1.55, 12.77], [-1.07, 1.55, 13.87], [-18.53, -1.55, 13.87], [-3.24, 0.06, 14.86], [-5.25, 1.78, 16.03], [-14.17, -1.6, 16.06], [-17.0, -4.63, 18.83], [-17.47, -2.54, 16.56], [-5.97, 0.74, 18.55], [-3.58, 2.15, 18.72], [-16.17, -1.48, 18.92], [-14.31, 1.39, 7.51], [-11.8, -1.39, 7.52], [-16.33, 0.01, 8.73], [-15.31, -4.35, 9.42], [-7.55, -1.55, 9.42], [-15.16, 1.58, 10.69], [-10.97, -1.57, 10.68], [-16.33, -5.9, 11.71], [-14.13, -4.36, 12.77], [-8.73, -1.55, 12.77], [-14.13, 1.55, 13.87], [-12.0, -1.55, 13.87], [-16.28, -0.06, 14.86], [-14.99, -4.56, 16.27], [-7.85, -1.49, 15.97], [-11.66, -4.25, 16.86], [-11.11, -1.8, 18.77], [-2.71, 4.79, 18.54], [-13.72, -3.97, 19.16], [-7.95, -1.08, 18.88], [-14.39, -2.41, 30.97], [-12.1, -3.0, 30.0], [-12.91, -1.52, 28.0], [-13.57, -3.88, 26.99], [-12.08, -3.0, 25.03], [-14.38, -2.39, 24.03], [-15.2, -0.9, 22.03], [-15.8, -3.3, 21.14], [-16.02, 0.54, 30.97], [-13.73, -0.05, 30.0], [-14.55, 1.43, 28.0], [-15.2, -0.93, 26.99], [-13.71, -0.04, 25.03], [-16.0, 0.53, 24.05], [-13.5, -3.89, 22.11], [-17.52, -0.3, 21.08], [-2.63, 4.67, 30.97], [-16.67, -1.82, 30.0], [-17.49, -0.34, 28.0], [-1.81, 3.2, 26.99], [-16.67, -1.82, 25.03], [-2.62, 4.67, 24.02], [-0.19, 0.25, 22.05], [-4.1, 3.82, 21.06], [-0.99, 1.72, 30.97], [-15.04, -4.77, 30.0], [-15.85, -3.29, 28.0], [-0.17, 0.25, 26.99], [-15.04, -4.76, 25.03], [-1.0, 1.73, 24.02], [-1.81, 3.2, 22.0], [-2.48, 0.79, 21.09], [-5.57, 2.9, 30.97], [-3.28, 2.31, 30.0], [-4.09, 3.79, 28.0], [-4.75, 1.43, 26.99], [-3.28, 2.32, 25.02], [-5.56, 2.9, 24.03], [-6.41, 4.37, 22.1], [-7.01, 2.06, 21.01], [-3.93, -0.05, 30.97], [-4.91, 5.26, 30.0], [-2.46, 0.84, 28.0], [-6.38, 4.38, 26.99], [-4.92, 5.27, 25.03], [-3.94, -0.03, 24.03], [-4.75, 1.43, 22.01], [-5.4, -0.93, 20.97], [-8.51, 1.13, 30.97], [-6.22, 0.54, 30.0], [-7.03, 2.02, 28.0], [-7.69, -0.34, 26.99], [-6.23, 0.54, 25.02], [-8.5, 1.14, 23.99], [-9.32, 2.61, 21.99], [-9.96, 0.24, 20.95], [-6.87, -1.82, 30.97], [-7.85, 3.49, 30.0], [-5.4, -0.93, 28.0], [-9.32, 2.61, 26.99], [-7.86, 3.5, 25.02], [-6.87, -1.81, 23.99], [-7.68, -0.31, 22.0], [-8.36, -2.7, 21.11], [-11.45, -0.64, 30.97], [-9.16, -1.23, 30.0], [-9.97, 0.25, 28.0], [-10.63, -2.11, 26.99], [-9.15, -1.23, 25.01], [-11.44, -0.64, 24.0], [-12.26, 0.8, 22.0], [-12.94, -1.57, 21.02], [-13.08, 2.31, 30.97], [-10.79, 1.72, 30.0], [-8.34, -2.7, 28.0], [-12.26, 0.84, 26.99], [-10.79, 1.73, 25.01], [-13.07, 2.31, 24.0], [-10.65, -2.11, 22.01], [-14.52, 1.44, 20.94]], "largest_force_eV_per_A": 0.031}, "notes_on_the_results": {"warnings": ["The joined cell has rearranged, moving an atom of Sn in AuSn₄ by 2.3 Å, and another search could end elsewhere.", "Alone, the slab of NbAs has rearranged, moving an atom of Nb by 2.1 Å. Its bare levels are that slab's, and the work is measured against it.", "The new slab is one more start, and not a search of the face's reconstructions, and the second joined cell is one more placing. A lower joined cell would have a higher work, and could have another line-up and dipole. The comparison with measurements had each search's own bare slabs and joined cell, so it doesn't test a work that is found this way."]}, "run_times": ["structure search with the learned potential PET-MAD and D3 (140 atoms): 228 s on 16 vCPUs (Intel Xeon).", "r²SCAN+rVV10 relaxation of a slab in our DFT code, 3 runs (60 to 140 atoms): 197 to 1,051 s each on 16 vCPUs (Intel Xeon).", "r²SCAN+rVV10 single point of a slab in our DFT code, 3 runs (60 to 140 atoms): 104 to 756 s each on 16 vCPUs (Intel Xeon).", "r²SCAN+rVV10 single point of a slab in our DFT code, 3 runs (60 to 140 atoms): 63 to 303 s each on 16 vCPUs (AMD EPYC).", "r²SCAN+rVV10 single point of a slab in our DFT code, 2 runs (80 atoms): 150 to 404 s each on 8 vCPUs (AMD EPYC, Intel Xeon).", "r²SCAN+rVV10 relaxation of a slab in our DFT code (80 atoms): 194 s on 16 vCPUs (AMD EPYC).", "search of a film's placings with the learned potential PET-MAD and D3 (140 atoms): 83 s on 16 vCPUs (AMD EPYC).", "r²SCAN+rVV10 relaxation of a slab in our DFT code (140 atoms): 412 s on 32 vCPUs (AMD EPYC)."]}